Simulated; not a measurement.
{"formula": "ScSbS3", "space_group": "P2_1/m", "property": "refractive index and optical absorption", "method": {"name": "r²SCAN+rVV10 by independent particles, moved to HSE06's gap, without excitons, local fields, phonons or spin–orbit coupling", "program": "dft", "known_error": "In our tests on 54 crystals with direct gaps over 1.2 eV, it missed the refractive index measured below the gap by 3% on average, while Abbe numbers were about a quarter too high, and absorption near the edge was often only half the measured."}, "notes": ["Local fields would lower the index and the absorption most for light polarised perpendicular to its layers. In our tests on four layered semiconductors, that index less the one within the layers was 0.2 to 0.6 too high, so a large birefringence may be half the real one, and a small one many times too small or of the wrong sign. If p, d or f levels of Sb form a band edge, spin–orbit coupling mixes them, which can brighten a weak or forbidden transition, though not one that parity forbids, and can shrink the spread between polarisations.", "The onsets share the error of HSE06's gap. In our tests on 150 semiconductors to which it gave 1 to 4 eV, HSE06 missed the measured gap by 0.3 eV on average, and was up to about 1 eV too narrow in ionic ones.", "Coordinates of k are in the reciprocal axes of the conventional cell.", "The remaining notes are on the crystal's structure and ground state.", "Without spin–orbit coupling, a narrow gap in r²SCAN+rVV10 of a compound of Sb, Te, Hg or Tl can be too wide as well as too narrow."], "caution": "Some of these results are doubtful; see the notes after them.", "values": {"refractive_index_at_long_wavelengths": 2.92, "electronic_permittivity": 8.5, "refractive_index_at_589_nm": 3.33, "refractive_index_at_589_nm_by_polarisation": {"at 16° from c": 3.03, "along b": 3.39, "at 16° from a": 3.56}, "birefringence_at_long_wavelengths": 0.355, "birefringence_at_589_nm": 0.534, "abbe_number": null, "onset_of_direct_absorption_at_1_per_μm_eV": 2.04, "onset_above_band_gap_eV": 0.72, "onset_of_direct_absorption_at_10_per_μm_eV": 2.68, "direct_absorption_at_589_nm_per_μm": 1.6, "efficiency_of_an_ideal_solar_cell_0.5_μm_thick_by_direct_absorption_percent": 13.9}, "structure": {"cell": {"a": 6.814, "b": 3.745, "c": 9.111, "beta": 90.57}, "sites": [["Sc", "2e", 0.0678, 0.25, 0.1784], ["Sb", "2e", 0.4196, 0.25, 0.8014], ["S", "2e", 0.0946, 0.25, 0.6704], ["S", "2e", 0.4029, 0.25, 0.336], ["S", "2e", 0.7872, 0.25, 0.9872]], "relaxed_in": "r²SCAN+rVV10", "starting_structure": "a calculated one from the Alexandria database"}, "ground_state": {"method": "r²SCAN+rVV10", "program": "dft", "energy_above_hull_meV_per_atom": 48, "magnetic_order": "none"}, "notes_on_the_results": {"notes": ["Every transition is moved up by 0.50 eV, which makes the least direct gap 1.70 eV, as in HSE06. The band gap in HSE06 is 1.33 eV, and without phonons nothing is absorbed between the two.", "The transition across r²SCAN+rVV10's least direct gap, at the zone-boundary point k = (0.5, 0, 0), is forbidden or nearly so: its Kane energy 2|p|²/m is under 0.01 eV. The first transition at that point whose mean Kane energy is 1 eV or more lies 1.99 eV higher.", "Direct absorption that is under 1 per μm, but can still matter in a thick piece, begins at the least direct gap of 1.70 eV.", "Some polarisation reaches 1 per μm at 1.90 eV, and at 2.52 eV all of them do, a spread of 0.62 eV. The first polarisation lies at 24° from a and the last at 38° from a, 63° apart.", "Up to 9 eV, the mean ε₂, smoothed, has peaks of 9.1 at 3.2 eV and 14 at 5.1 eV.", "Light of 589 nm lies above the direct gap, so the index there is the real part of a complex one, which we haven't tested and which can change fast with the wavelength. The mean index rises by 0.4276 from 656 to 486 nm, for an Abbe number of 5.5, which doesn't count, since the crystal absorbs at or near those wavelengths.", "Sunlight (AM1.5G) offers 35.3 mA/cm² above the band gap of 1.33 eV, of which a film 500 nm thick on a mirror, with no reflection at its front, absorbs 15.0 by direct transitions. With only the radiative loss of a perfect absorber with that gap, a film's efficiency would be 13.9%. With so indirect a gap a real film also absorbs with a phonon's help, as silicon does, and could be far more efficient."]}, "run_times": {"this_property": ["HSE06 single point with band energies (10 atoms, 72 k-points, bands at 1 k-point): 97 s on 16 vCPUs (Intel Xeon).", "r²SCAN+rVV10 single point with independent-particle optics, 2 runs (10 atoms, 140 k-points): 24 s (1 k-point for the optics, 26 empty bands) and 4.7 min (54 empty bands) on 4 vCPUs (AMD EPYC).", "Together these used 46 vCPU-minutes."]}}